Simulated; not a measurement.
{"property": "capture of carriers at a defect's level", "host": "bixbyite In₂O₃", "formula": "In2O3", "space_group": "Ia-3", "defect": "Sn on a site of In next to a vacancy of In", "symbol": "Sn_In–v_In", "level": "(-1/-2)", "lies_on": "site 1 of In's 2 kinds (6 O at a mean 2.18 Å in the crystal) and site 2 of In's 2 kinds (6 O at a mean 2.19 Å in the crystal)", "series": ["Capture at the levels of Sn_In–v_In in bixbyite In₂O₃", "Capture at the (-1/-2) level of Sn_In in bixbyite In₂O₃, alone and with a neighbouring defect", "Capture at the (-1/-2) level of v_In in bixbyite In₂O₃, alone and with a neighbouring defect"], "method": "Every value is calculated by DFT, and not measured, in our plane-wave PAW DFT code. Each is under its method's name: the screened hybrid HSE06; DD-r²SCAN, which is r²SCAN with a share of 1/ε∞ = 0.232 of unscreened exact exchange; the middle-range hybrid HISS; or plain r²SCAN, whose gap is too narrow. The cell has 160 sites, on r²SCAN's lattice, with one mean-value k-point and smooth cutoffs centred on 510 eV (HSE06 and HISS) and 540 eV (DD-r²SCAN and r²SCAN). Each charge's start came from a search of many sites, shapes and spins in r²SCAN and HSE06, on an earlier build. HSE06 relaxed those starts. To find two states that a downhill path joins, one charge's structure is then given the other charge and relaxed. Each method relaxed both states at those spins, and followed each along the line through the minima, with closed shells kept unpolarised. Lower electronic states were searched for at both minima's structures, and not at the other points. The points take a looser SCF tolerance than the default, which moved a test's energy by under 0.2 meV. Where the carrier leaves its orbital on the defect, the difference of the two curves is extended as a straight line. Levels have Kumagai and Oba's correction (Phys. Rev. B 89, 195205), and count from that method's own band edges. The ions beyond the cell are added, as a second vibration that a point charge displaces, to the relaxation energies, Huang–Rhys factors, light, barriers and cross-sections. Cross-sections follow Alkauskas, Yan and Van de Walle (Phys. Rev. B 90, 075202), on each method's anharmonic curves. All take HSE06's electron–phonon coupling with the bands within 26 meV of the edge, uncorrected for the cell's charge, and a point charge's Sommerfeld factor at HSE06's harmonic mean mass. That analysis is by our own code. There is no spin–orbit coupling, dispersion term, vibrational entropy or narrowing of the gap by vibrations.", "lab_check": {"result": "This kind missed most of the marks that were set before it was compared with measurements. Only its levels passed. The figures are HSE06's, mostly for Si, Ge and GaN, and no gate oxide or silicon nitride was checked.", "levels": "Passed in HSE06 and DD-r²SCAN, and missed in the other two. 55 of 57 were found, and missed by 0.13 eV on average (10% of the gap), and by up to 0.67. DD-r²SCAN's missed by 0.13, HISS's by 0.18 and r²SCAN's by 0.28. Differences within a host missed by 0.14 eV, which is 90% of their mean size, though those over 0.2 eV had the right sign in 93% of pairs. The only three in oxides (Ga₂O₃ and ZnO) were all about 0.4 eV too shallow (34 to 71% of their depth). HSE06's gaps of GaN and AlN are 8% too narrow, and the other hybrids' 5 to 16% too wide. Oxides' gaps may be further off.", "relaxation_energies": "Missed. 20 were too large by 0.17 eV on average (53% of the measured mean), as an offset and not a factor, and the other hybrids' were larger still. In GaN about 0.07 eV of that comes from how the measured ones are defined. Changes within a host were good to 28%, and those over 0.1 eV had the right sign in 96% of pairs. Ten phonon energies were 37% too low, largely as they leave out the ions beyond the cell.", "light": "Missed. All 16 energies were too low, by 0.45 eV on average (17%; DD-r²SCAN's missed by 12% and HISS's by 11%) and by up to 1.3 in ZnO, though changes over 0.2 eV within a host all had the right sign. Ten widths in GaN were within 11% on average, but their order was unreliable.", "cross_sections": "Missed badly. 30 of 44 got a value. The 16 that release under three times their relaxation energy were off by a median factor of 10, and by up to 10⁵. The other 14 were off by a median factor of about 6,000, and by up to 10¹⁰ or more, nearly all too low, as were all 7 at attractive centres.", "barriers": "Missed. The cross-sections' own had a value for only 11, which missed by 0.02 eV on average, or as much as their size. Of the 16 classical barriers on the curves, 8 were under 0.1 eV, and the rest were 0.12 to 2.3 eV. So a high barrier or a small cross-section here doesn't show that the real capture is slow."}, "known_error": "A random sample, of 69 levels of 25 defects, was repeated in HSE06 in a cell about twice as large, at one k-point. In gaps over 2 eV the levels moved by 0.3% of the gap on average, the relaxation energies by 1.5% of their mean and the barriers by 5% of theirs. In narrower gaps those were 1.3%, 7% and 27%, the last mostly in a few cases. Cross-sections typically moved under twofold, but at worst by over 10⁵ (in Ge). By the later, fuller set of those repeats, about one in nine distances between the minima, and one in seven Huang–Rhys factors, moved by 10% or more. Searching 26 crossings in all coordinates changed their barriers by about 20% of their mean, and lowered 5 by over 0.1 eV. In a small cell, VASP's HSE06 repeated 172 sums of the two relaxation energies to 0.3% of their mean in the wider gaps, and to 0.5% in the narrower. In one more it ended in another electronic state, and was 55% higher. A barrier that rests on an extended curve is rough. Searching 61 defects again, with three times the random moves, found a lower state at 7 of their 183 stable charges (4%).", "definitions": "Q is the mass-weighted distance along the straight line from the higher charge's minimum (x = 0) to the lower's (x = 1). A charge's relaxation energy is its energy at the other's structure above its own minimum. Its phonon energy is from the cell's curvature along Q about that minimum, and its Huang–Rhys factor counts the phonons in its relaxation. A barrier on the curves is the least classical energy at which the two states meet, with the carrier at its band's edge. Tunnelling or a crossing off the line can make a real activation energy far lower, and a repulsive centre's field adds to it. Marcus's is (released − λ)²/4λ, for the mean relaxation energy λ, where the two are within twofold. A capture is inverted if it releases more than the final charge's relaxation energy. Light's energies are vertical ones, between the level and that band's edge. They're given where they lie in the gap and both charges keep the carrier on the defect, and don't show that it glows. A width is at half height, for a Gaussian. It takes one vibration along the line for all those in the cell, and so is narrower than they would give wherever soft and stiff ones both take part. A cross-section is for direct capture by many phonons alone, into one final structure, and is the coefficient over √(3kT/m), with the density-of-states mass. It leaves out capture through excited or hydrogen-like states, other vibrations, Auger capture and light, so a real one can be far larger. The carrier is taken to be in its band, though many oxides trap holes by themselves. A host's atom between the sites, with an empty site beside it, has sometimes just swung aside by about 1 Å, with its bonds whole. A small v is a vacancy.", "notes_with_values_in_HSE06_unless_they_name_another_method": ["In this host HSE06 traps a hole with no defect, about 0.12 eV from its band's edge. So a defect binds one only by as much as its level is deeper than that.", "Some of these results are doubtful; see the notes after them."], "band_gap_eV": {"HSE06": 2.6, "DD-r²SCAN": 3.52, "HISS": 3.55, "r²SCAN": 1.67}, "level_above_valence_band_eV": {"HSE06": 1.6, "DD-r²SCAN": 2.18, "HISS": 2.13, "r²SCAN": 1.02}, "distance_between_the_minima_u½Å": {"HSE06": 2.59, "DD-r²SCAN": 2.67, "HISS": 2.75, "r²SCAN": 1.8}, "longest_move_of_an_atom_Å": {"HSE06": 0.12, "DD-r²SCAN": 0.12, "HISS": 0.13, "r²SCAN": 0.09}, "part_of_each_relaxation_energy_from_ions_beyond_the_cell_eV": 0.22, "states": [{"charge": -1, "net_spin_μB": 1, "structure_in_HSE06": "One Sn lies on a 6-fold site of In, with 6 O at 2.00 to 2.15 Å. A 6-fold site of In is empty, 3.32 Å from the Sn.", "relaxation_energy_eV": {"HSE06": 0.86, "DD-r²SCAN": 1.06, "HISS": 1.2, "r²SCAN": 0.48}, "phonon_energy_meV": {"HSE06": 30, "DD-r²SCAN": 31, "HISS": 32, "r²SCAN": 28}, "Huang_Rhys_factor": {"HSE06": 25.0, "DD-r²SCAN": 30.0, "HISS": 34.0, "r²SCAN": 12.0}}, {"charge": -2, "net_spin_μB": 0, "structure_in_HSE06": "One Sn lies on a 6-fold site of In, with 6 O at 2.00 to 2.15 Å. A 6-fold site of In is empty, 3.33 Å from the Sn.", "relaxation_energy_eV": {"HSE06": 1.1, "DD-r²SCAN": 1.19, "HISS": 1.3, "r²SCAN": 0.68}, "phonon_energy_meV": {"HSE06": 35, "DD-r²SCAN": 36, "HISS": 37, "r²SCAN": 36}, "Huang_Rhys_factor": {"HSE06": 28.0, "DD-r²SCAN": 30.0, "HISS": 33.0, "r²SCAN": 16.0}}], "electron_capture": {"reaction": "Sn_In–v_In(-1) + e⁻ → Sn_In–v_In(-2)", "centre": "repulsive", "energy_released_eV": {"HSE06": 1.01, "DD-r²SCAN": 1.34, "HISS": 1.42, "r²SCAN": 0.65}, "barrier_on_the_curves_eV": {"HSE06": 0.0, "DD-r²SCAN": 0.0, "HISS": 0.0, "r²SCAN": 0.0}, "Marcus's_barrier_eV": {"HSE06": 0.0, "DD-r²SCAN": 0.01, "HISS": 0.01, "r²SCAN": 0.0}, "emitted_light_eV": {"DD-r²SCAN": 0.14, "HISS": 0.12}, "absorbed_light_that_frees_the_carrier_eV": {"HSE06": 1.87, "DD-r²SCAN": 2.39, "HISS": 2.61, "r²SCAN": 1.13}, "direct_multiphonon_cross_section_at_300_K_cm²": {"HSE06": 5.7e-17, "DD-r²SCAN": 6.3e-17, "HISS": 6.7e-17, "r²SCAN": 3.4e-17}, "its_range_among_the_hybrids_in_decades": 0.1, "in_HSE06": {"coupling_eV_per_u½Å": 0.015, "coupling_taken_at": "Sn_In–v_In(-2)", "Sommerfeld_factor_at_300_K": 0.035, "coefficient_at_300_K_cm³_per_s": 1.4e-09, "cross_section_cm²": {"150 K": 2.7e-17, "450 K": 7.1e-17}, "its_activation_energy_near_300_K_eV": 0.02}}, "hole_capture": {"reaction": "Sn_In–v_In(-2) + h⁺ → Sn_In–v_In(-1)", "centre": "attractive", "energy_released_eV": {"HSE06": 1.6, "DD-r²SCAN": 2.18, "HISS": 2.13, "r²SCAN": 1.02}, "barrier_rests_on_an_extended_curve_in": "HSE06, DD-r²SCAN, HISS and r²SCAN", "barrier_on_the_curves_eV": {"HSE06": "0.2 to 0.3, by where the extension begins"}, "Marcus's_barrier_eV": {"HSE06": 0.1, "DD-r²SCAN": 0.25, "HISS": 0.16, "r²SCAN": 0.09}, "emitted_light_eV": {"HSE06": 0.74, "DD-r²SCAN": 1.13, "HISS": 0.93, "r²SCAN": 0.54}, "its_width_at_0_K_eV": {"HSE06": 0.37, "DD-r²SCAN": 0.44, "HISS": 0.5, "r²SCAN": 0.33}, "absorbed_light_that_frees_the_carrier_eV": {"DD-r²SCAN": 3.38, "HISS": 3.43}, "doubts_on_the_cross_section": "An attractive centre often captures much faster through its hydrogen-like states.", "direct_multiphonon_cross_section_at_300_K_cm²": {"DD-r²SCAN": 4.9e-17, "HISS": 3.4e-15, "r²SCAN": 6.9e-15}, "its_range_among_the_hybrids_in_decades": 1.8, "in_HSE06": {"coupling_eV_per_u½Å": 0.016, "coupling_taken_at": "Sn_In–v_In(-1)", "Sommerfeld_factor_at_300_K": 65.0}}, "agreement_between_methods": {"the_level_lies": {"in the gap's upper half": "HSE06, DD-r²SCAN, HISS and r²SCAN"}, "the_lower_barrier_on_the_curves_is": {"the electron's": "DD-r²SCAN, HISS and r²SCAN"}, "the_electron's_capture_is": {"not inverted": "HSE06 and r²SCAN", "inverted": "DD-r²SCAN and HISS"}, "the_hole's_capture_is": {"inverted": "HSE06, DD-r²SCAN, HISS and r²SCAN"}, "range_of_λ_among_the_hybrids_as_percent_of_its_mean": 24}, "atoms_in_HSE06": {"orbital_that_takes_the_carrier": "By Löwdin's projections at x = 0.5 and one k-point, which can make like atoms differ, it has 71% on O7 (mostly p), 6% on O12 (mostly p) and 6% on O8 (mostly p), and 3% on the half of the atoms that is furthest from the defect.", "bonds_and_near_distances_that_change_most_Å_from_-1_to_-2": ["In1–O7 2.275 → 2.114", "In3–O7 2.232 → 2.080", "O8–O7 3.046 → 3.194", "In2–O7 2.197 → 2.075", "O9–O8 4.653 → 4.754", "O7–O2 4.682 → 4.778", "In4–O12 2.256 → 2.183", "O11–In5 2.229 → 2.160", "O13–In1 2.138 → 2.206"], "shortest_distances_between_a_vacancy's_neighbours_Å": ["O–O 3.02 → 3.03 (2.83 in the perfect crystal)", "O–O 3.02 → 3.08 (2.81 in the perfect crystal)", "O–O 3.11 → 3.11 (2.81 in the perfect crystal)", "O–O 3.05 → 3.19 (2.96 in the perfect crystal)", "O–O 3.12 → 3.16 (2.83 in the perfect crystal)", "O–O 3.16 → 3.17 (2.81 in the perfect crystal)"], "columns": "atom | place at x = 0, in Å from the defect's middle | move to x = 1, in Å | moments at x = 0 and 1, in μB | Bader charges likewise", "nearest_atoms": ["Sn1 | 0.00 1.25 -1.09 | -0.01 0.01 0.00 | 0.00 0.00 | 2.56 2.56", "O1 | 1.45 0.57 0.09 | 0.00 0.01 -0.01 | 0.00 0.00 | -1.30 -1.30", "O2 | -1.50 0.12 -0.34 | -0.01 0.01 -0.01 | 0.00 0.00 | -1.30 -1.30", "O3 | 0.88 -0.07 -2.46 | -0.01 0.00 0.00 | 0.00 0.00 | -1.32 -1.33", "O4 | -0.87 2.68 0.19 | -0.01 0.01 0.00 | 0.00 0.00 | -1.33 -1.33", "O5 | -1.29 2.20 -2.49 | 0.00 0.01 -0.01 | 0.00 0.00 | -1.32 -1.32", "O6 | 1.36 2.62 -2.04 | -0.01 0.00 0.00 | 0.00 0.00 | -1.32 -1.32", "O7 | 1.00 -2.40 2.72 | 0.06 -0.06 0.02 | 0.82 0.00 | -0.77 -1.26", "O8 | -1.01 -0.10 2.72 | -0.04 0.05 0.00 | 0.03 0.00 | -1.25 -1.26", "O9 | 1.59 -2.58 -0.24 | 0.02 -0.02 -0.05 | 0.00 0.00 | -1.29 -1.30", "O10 | -1.47 -3.00 0.15 | -0.02 0.00 -0.02 | 0.00 0.00 | -1.28 -1.28", "In1 | 2.20 -3.77 1.36 | -0.05 0.06 0.07 | 0.01 0.00 | 1.97 1.97", "In2 | -0.04 -3.83 4.02 | 0.06 0.06 -0.06 | 0.01 0.00 | 1.98 1.97", "In3 | 2.59 -1.55 4.03 | -0.08 -0.06 -0.07 | 0.01 0.00 | 1.97 1.96", "O11 | 3.69 -2.81 2.57 | 0.11 -0.02 -0.04 | 0.03 0.00 | -1.30 -1.32", "O12 | 1.43 -5.07 3.00 | -0.01 -0.12 0.01 | 0.05 0.00 | -1.30 -1.32", "In4 | -0.01 -6.31 1.77 | 0.01 -0.01 0.02 | 0.00 0.00 | 1.97 1.96", "In5 | 5.07 -1.24 1.78 | 0.01 -0.01 0.01 | 0.00 0.00 | 1.97 1.96", "O13 | 3.77 -4.79 0.32 | -0.03 0.01 0.01 | 0.00 0.00 | -1.32 -1.31"]}, "curves_in_HSE06": {"columns": "x | Q in u½Å | the cell's energy in eV above its own minimum, of Sn_In–v_In(-1) | of Sn_In–v_In(-2). Brackets mark a point that the curve leaves out, as one charge's electrons are changing their state there or before it, and a dash one that wasn't obtained.", "points": ["-1.98 | -5.13 | 2.587 | (5.674)", "-1.43 | -3.71 | 1.389 | (4.181)", "-0.92 | -2.39 | 0.592 | 2.865", "-0.44 | -1.14 | 0.138 | 1.730", "0.00 | 0.00 | 0.000 | 0.879", "0.25 | 0.65 | 0.045 | 0.509", "0.50 | 1.30 | 0.177 | 0.232", "0.75 | 1.94 | 0.388 | 0.060", "1.00 | 2.59 | 0.640 | 0.000", "1.39 | 3.59 | (1.010) | 0.152", "1.76 | 4.56 | – | 0.616", "2.13 | 5.51 | – | 1.418", "2.50 | 6.48 | – | 2.621"]}, "host_crystal": {"primitive_cell_Å": ["5.0785 5.0785 5.0785", "5.0785 -5.0785 -5.0785", "-5.0785 5.0785 -5.0785"], "supercell_matrix": [[-1, 1, 0], [-1, -1, -2], [-1, -2, -1]], "nearest_image_Å": 14.4, "means_over_directions_in_r²SCAN": {"optical_permittivity": 4.31, "static_permittivity": 10.5, "mean_longitudinal_optical_phonon_meV": 70}, "masses_of_one_band_and_valley_in_HSE06": {"electron": {"density_of_states": 0.22, "harmonic_mean": 0.22}, "hole": {"density_of_states": 5.0, "harmonic_mean": 4.4}}}, "notes_on_the_results": {"notes_with_values_in_HSE06_unless_they_name_another_method": ["Sn_In–v_In(-1) is never the lowest charge (a negative U), by at least 0.26 eV: +1 and -2 are equal at 1.82 eV from the valence band's edge.", "This Sn_In–v_In(-2) lies 0.04 eV above the lowest that was found at that charge. The level between the two charges' lowest states is at 1.56 eV from the valence band's edge.", "When the lowest Sn_In–v_In(-2) was given a hole, it relaxed to a state 0.09 eV above the lowest Sn_In–v_In(-1)."]}, "run_times": ["HSE06 relaxation and search for lower electronic states in our DFT code, 4 runs (159 atoms): 23 to 44 s each on one H100.", "HSE06 in our DFT code: both charges' relaxations, the points of both curves, and the searches for lower electronic states (159 atoms): 231 s on one H100.", "HSE06 relaxation of the perfect supercell, and band edges in the primitive cell, in our DFT code (160 atoms): 18 s on one H200.", "HSE06 electron–phonon couplings with the band edges in our DFT code (159 atoms): 243 s on one H100.", "DD-r²SCAN in our DFT code: both charges' relaxations, the points of both curves, and the searches for lower electronic states (159 atoms): 297 s on one H100.", "DD-r²SCAN relaxation of the perfect supercell, and band edges in the primitive cell, in our DFT code (160 atoms): 17 s on one H100.", "HISS in our DFT code: both charges' relaxations, the points of both curves, and the searches for lower electronic states (159 atoms): 275 s on one H100.", "HISS relaxation of the perfect supercell, and band edges in the primitive cell, in our DFT code (160 atoms): 38 s on one H200.", "r²SCAN in our DFT code: both charges' relaxations, the points of both curves, and the searches for lower electronic states (159 atoms): 1,245 s on 32 vCPUs (AMD EPYC 9755).", "r²SCAN relaxation of the perfect supercell, and band edges in the primitive cell, in our DFT code (160 atoms): 28 s on 32 vCPUs (AMD EPYC)."]}